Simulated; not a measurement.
{"material": "amorphous Si₇₁La₁₉Sr₁₀ oxide", "nominal_atomic_percent": {"La": 6.77, "O": 64.35, "Si": 25.31, "Sr": 3.57}, "how_its_cells_were_made": "The learned potential PET-MAD-S 1.6 cooled 6 melts of about 100 atoms (starting temperature 3700 to 4400 K) at 81 to 96 K/ps, with its pressure corrected to DFT's, to 45% of their starting temperature, and then to 300 K in a few ps. VASP, in r²SCAN+rVV10 without spin, then relaxed each glass's atoms and volume at 0 K. Springs kept the hot anions from pairing. So fast a quench leaves more disorder than a real glass has, and the composition may really crystallise or unmix.", "cell": "Number 2 of 6. One cell's values scatter about the glass's.", "atoms_in_the_cell": {"La": 8, "O": 65, "Si": 25, "Sr": 3}, "structure": {"method": "A learned potential's quench, last relaxed in r²SCAN+rVV10 by our DFT code.", "cubic_cell_side_angstrom": 11.522, "positions_angstrom": {"La": [[10.99, 9.37, 2.44], [6.11, 1.94, 5.73], [4.53, 5.59, 6.04], [2.43, 2.14, 6.06], [8.88, 4.69, 9.48], [7.29, 7.95, 8.45], [2.15, 0.44, 1.94], [1.57, 9.07, 10.67]], "O": [[9.29, 9.98, 10.12], [3.25, 9.21, 4.79], [11.33, 9.72, 8.54], [1.56, 0.73, 7.66], [10.75, 7.59, 7.14], [2.41, 11.25, 9.94], [8.57, 8.67, 0.89], [5.43, 1.67, 9.68], [5.18, 8.93, 9.1], [1.6, 7.9, 8.45], [10.95, 8.73, 0.12], [7.9, 6.05, 4.26], [6.52, 6.86, 6.4], [4.85, 11.13, 5.75], [3.64, 2.2, 0.01], [10.49, 2.84, 2.2], [9.05, 7.35, 10.08], [1.99, 4.35, 11.22], [9.63, 3.9, 11.39], [11.45, 5.14, 1.32], [1.03, 9.25, 6.22], [2.62, 0.3, 4.35], [5.51, 1.87, 3.37], [1.09, 8.24, 3.68], [3.77, 3.88, 2.37], [8.94, 4.9, 2.21], [11.15, 0.23, 2.2], [5.12, 4.16, 10.64], [8.74, 1.09, 1.24], [6.34, 2.32, 0.51], [11.38, 0.35, 9.84], [7.06, 6.59, 1.77], [2.37, 6.02, 1.69], [6.35, 4.36, 2.93], [7.11, 11.03, 3.68], [4.22, 5.09, 8.29], [7.65, 0.67, 10.49], [4.31, 1.93, 7.04], [9.54, 10.05, 4.12], [6.78, 4.32, 5.96], [2.03, 4.51, 6.51], [1.65, 9.87, 1.47], [6.38, 11.33, 1.15], [8.87, 5.84, 6.78], [1.18, 6.73, 11.0], [2.1, 6.9, 5.66], [9.21, 1.17, 3.74], [6.38, 8.12, 11.21], [3.81, 8.87, 11.48], [6.7, 5.72, 9.21], [6.86, 0.38, 7.98], [9.47, 0.12, 8.08], [4.43, 3.62, 4.81], [10.9, 5.15, 8.21], [8.02, 9.6, 7.17], [3.99, 6.24, 3.69], [1.75, 4.81, 3.94], [8.19, 0.33, 5.81], [7.74, 2.78, 8.77], [1.2, 2.08, 0.81], [1.68, 2.32, 9.71], [6.23, 8.98, 2.2], [4.53, 10.63, 3.06], [11.27, 5.56, 5.55], [4.44, 6.64, 10.31]], "Si": [[9.5, 8.58, 11.0], [3.02, 5.21, 2.96], [8.6, 11.3, 4.31], [1.82, 8.43, 5.07], [7.08, 8.07, 1.14], [2.1, 2.74, 11.23], [9.97, 1.33, 2.3], [4.88, 8.2, 10.51], [7.53, 5.73, 5.82], [5.17, 5.37, 9.56], [7.01, 1.47, 9.23], [5.06, 3.39, 3.29], [6.1, 10.57, 2.54], [3.83, 10.76, 4.6], [10.33, 10.83, 9.18], [8.17, 11.15, 7.26], [10.49, 6.01, 6.92], [1.28, 5.58, 0.55], [7.31, 0.99, 0.53], [1.35, 5.44, 5.39], [1.37, 0.75, 9.25], [5.12, 2.61, 10.99], [10.12, 4.18, 1.35], [7.55, 5.43, 2.8], [0.45, 8.57, 7.58]], "Sr": [[1.81, 5.48, 8.91], [4.28, 11.22, 8.22], [3.46, 8.29, 2.3]]}}, "density": {"method": "The volume that VASP's r²SCAN+rVV10 gave after the learned potential's quench.", "known_error": "It was 4% from the measured density (root mean square) in 45 oxide glasses and dense films.", "g_per_cm3": 3.38}, "thermal_conductivity": {"method": "Calculated by the harmonic theory of Allen and Feldman, in r²SCAN+rVV10 without spin, by our plane-wave PAW DFT code. That relaxed the cell's atoms again at its volume, to 0.003 eV/Å, and found its force constants by perturbation theory, at 500 eV and Γ. They were interpolated to 4×4×4 wavevectors, with the long-ranged forces of the Born charges. A mode's diffusivity sums its couplings to the others by the heat flux, and we gave that sum's delta function a Gaussian's standard deviation of 1.3 meV, which is four spacings of the lower half of the modes. The modes have Bose–Einstein statistics, and the structure is frozen at every temperature. Anharmonicity, the long free paths of sound waves, any electrons' heat and a film's interfaces are left out.", "known_error": "It usually reads low, and it failed its check on films. For about 55 bulk oxide glasses at room temperature, it gave a median 0.8 of the measured value, and 0.65 to 1.1 for eight in ten. About a quarter of those were measured as diffusivities, which we multiplied by our own heat capacities. For 19 oxide and nitride films the median was 0.8 too, but that range was 0.5 to 1.6, and it predicted the changes between one laboratory's films no better than assuming none. In–Zn and In–Ga–Zn oxides read 0.45 to 0.75, and no oxide of Hf or Zr could be checked. Other temperatures are nearly unchecked, and the cold values can be much lower still, as Si₃N₄'s was at 100 K.", "at_300_k_w_per_m_k": 0.663, "along_x_y_and_z_at_300_k_w_per_m_k": [0.712, 0.615, 0.661], "by_temperature_w_per_m_k": {"100 K": 0.353, "150 K": 0.471, "200 K": 0.556, "250 K": 0.617, "300 K": 0.663, "400 K": 0.726, "500 K": 0.765, "600 K": 0.79}}, "dielectric_response": {"method": "Perturbation theory in r²SCAN+rVV10 by our DFT code, on a shifted 2×2×2 mesh, with the ions' part from the harmonic modes at Γ. One soft mode can dominate that part in a cell.", "known_error": "These weren't themselves checked against measurements. In 356 oxide cells both constants were a median 2% above those of a method in VASP, whose static constant erred by about 25% against measured oxides. That one was 1.6 to 1.8 times too high for five of nine films with much La or Zr, and only 0.4 to 0.6 of the four highest measured constants, those of Nb₂O₅, SrTa₂O₆, LaLuO₃ and a bismuth borate.", "electronic_dielectric_constant": 2.62, "static_dielectric_constant": 7.35, "mean_born_charges_e": {"La": 3.74, "O": -1.81, "Si": 3.23, "Sr": 2.43}}, "run_times": ["r²SCAN+rVV10 relaxation, perturbation theory with a field and Allen–Feldman sums in our DFT code (101 atoms): 561 s on 16 vCPUs (AMD EPYC)."]}